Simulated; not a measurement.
{"formula": "YbVO4", "space_group": "I4_1/amd", "property": "a calculation that gave no result", "of": "the optical frequencies, with the atoms that move in each", "method": {"name": "lattice dynamics at Γ, starting from the crystal as relaxed in RPBE", "program": "our DFT code", "in_general": "The harmonic frequencies at the zone centre of the primitive cell are calculated in the ground state's own method and magnetic order, for a metal or an insulator. They leave out the longitudinal shift, anharmonicity and the rest of the zone, so they can't show that a crystal is stable. Against 15 or more crystals' measurements, r²SCAN's and HSE06's highest frequency was typically 2 or 3% off, more if soft. Our DFT code gives the force constants, or VASP the forces on displaced atoms, from which our own scripts take them. The scripts impose the crystal's symmetry and the acoustic sum rule, and find the modes."}, "notes": ["Its times may leave out other runs that it had begun."], "structure": {"origin_choice": 2, "cell": {"a": 7.238, "c": 6.356}, "sites": [["Yb", "4a", 0, 0.75, 0.125], ["V", "4b", 0, 0.25, 0.375], ["O", "16h", 0, 0.0653, 0.2028]], "relaxed_in": "RPBE", "starting_structure": "a calculated one from the Materials Project"}, "notes_on_the_results": {"notes": ["The electrons settled on a saddle point of their energy."]}, "run_times": {"this_calculation": ["Our DFT code, RPBE DFPT Γ-point phonons with their ground state (12 atoms, 500 k-points, spin-polarised): 49 min on 16 vCPUs (AMD EPYC)."]}}